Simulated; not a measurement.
{"formula": "K3Nd(PO4)2", "space_group": "P2_1/m", "property": "Bader charges", "method": {"name": "r²SCAN, with Bader's analysis of the density", "program": "our DFT code", "known_error": "In our tests on ten compounds of lanthanides with 4f in the core, our DFT code's charge on the lanthanide was 0.03 to 0.08 e higher than VASP's, and no other element's differed by more."}, "notes": ["A Bader charge is not an oxidation state: in a salt it's usually smaller, and in an alloy it also counts how the atoms share the space.", "Our own script averages the atoms' charges, and gives any maximum of the density on a bond between two like atoms of a non-metal or metalloid to those atoms.", "The remaining notes are on the crystal's structure and ground state.", "Nd is calculated as trivalent, with its 4f electrons held in the core, so their moment and levels are left out. Its PAW file is pslibrary's, regenerated with an added f projector that was set by agreement with VASP.", "The gap in r²SCAN is usually too narrow, but the 4f levels that are left out, above all Pr's and Tb's, can really lie inside a wide gap, and make the real one narrower still."], "values": {"mean_charges_e": {"K": 0.87, "Nd": 2.33, "P": 3.85, "O": -1.58}, "mean_basin_volumes_Å3": {"K": 18.1, "Nd": 16.2, "P": 2.8, "O": 15.6}}, "structure": {"cell": {"a": 7.439, "b": 5.649, "c": 9.551, "beta": 90.77}, "sites": [["K", "2e", 0.008, 0.25, 0.1898], ["K", "2e", 0.3001, 0.25, 0.9173], ["K", "2e", 0.863, 0.25, 0.5942], ["Nd", "2e", 0.5069, 0.25, 0.2926], ["P", "2e", 0.3033, 0.25, 0.5745], ["P", "2e", 0.7359, 0.25, 0.9141], ["O", "2e", 0.2166, 0.25, 0.4261], ["O", "2e", 0.509, 0.25, 0.5547], ["O", "2e", 0.6789, 0.25, 0.0693], ["O", "2e", 0.9398, 0.25, 0.9002], ["O", "4f", 0.2459, 0.0266, 0.6555], ["O", "4f", 0.3434, 0.5274, 0.159]], "relaxed_in": "r²SCAN", "starting_structure": "a calculated one from the Materials Project"}, "ground_state": {"method": "r²SCAN", "program": "our DFT code", "energy_above_hull_meV_per_atom": 0, "magnetic_order_without_4f_moments": "none"}, "run_times": {"this_property": ["Our DFT code, r²SCAN single point with Bader charges (28 atoms, 96 k-points): 30 s on 16 vCPUs (AMD EPYC)."]}}